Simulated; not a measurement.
{"formula": "WBe2", "space_group": "P6_3/mmc", "property": "surface energy and work function", "of": {"face": "(1 0 -1 0)", "terminations": ["half a plane of Be, with 2 Be at 0.66 Å and 2 Be at 1.31 Å beneath it as cut", "half a plane of Be, with W2Be at 0.64 Å beneath it as cut"]}, "method": {"name": "r²SCAN on a slab", "program": "dft", "known_error": "In our r²SCAN tests, work functions were 0.2 eV too low on average and up to 0.7 (37 faces of 16 crystals), and five elements' mean surface energies within 21% of measurement; compounds' are untested."}, "notes": ["The surface stress is rough: in our test on one face of a metal, it went from 0.8 to 1.9 N/m with the mesh and the thickness.", "The cut leaves half of one plane on each side, and a face that ends in a whole plane can have very different values.", "The cut breaks 49.3 W–Be (2.60 to 2.61 Å), 24.7 Be–Be (2.17 to 2.27 Å) and 6.2 W–W (2.72 Å) bonds per nm², for the two new faces together.", "The slab's two sides differ, so its energy and stress are their means, and any pair of numbers is in the order of the terminations.", "The slab is bare and stoichiometric. A learned potential (PET-OMat) chose its cut and starting positions, from which r²SCAN relaxed it, with its middle held. A reconstruction may have been missed, and no other thickness was tried.", "The values leave out spin–orbit coupling."], "structure": {"cell": {"a": 4.441, "c": 7.302}, "sites": [["W", "4f", "1/3", "2/3", 0.0628], ["Be", "2a", 0, 0, 0], ["Be", "6h", 0.8298, 0.6596, 0.25]], "relaxed_in": "r²SCAN", "starting_structure": "a calculated one from the Materials Project", "slab": {"atoms": 72, "thickness_A": 11.5, "surface_cell": {"a": 4.44, "b": 14.6, "gamma": 90.0}}}, "values": {"mean_surface_energy_J_per_m2": 3.52, "work_function_eV": [4.79, 4.43], "mean_tensile_surface_stress_averaged_over_directions_N_per_m": 2.4, "outer_atoms_move_out_from_slab_middle_A": [{"Be": -0.2}, {"Be": -0.12}]}, "ground_state": {"method": "r²SCAN", "program": "dft", "energy_above_hull_meV_per_atom": 0, "magnetic_order": "none"}, "notes_on_the_results": {"notes": ["Another cut of this face gives 3.51 J/m², as the mean of its two sides.", "Another cut of this face gives 3.49 J/m².", "The remaining notes are on the crystal's structure and ground state.", "An estimate puts this formula's other structure higher. It rests on a stored DFT result in the DFT code's r²SCAN+rVV10, shifted by a fit to the scale of the DFT code's r²SCAN. Only the shift depends on a structure that a learned potential relaxed."]}, "run_times": {"this_property": ["The learned potential PET-OMat, first guess at the structure, which DFT may not use (12 atoms): 8 s on 4 vCPUs (Intel Xeon).", "The learned potential PET-OMat, screening and relaxations of candidate slabs, 3 runs (at most 112 atoms): from 88 s (1 face) to 3.7 min (12 faces) on 16 vCPUs (AMD EPYC), summing to 6.8 min.", "r²SCAN relaxation in a fixed cell, 3 runs (cell with vacuum): from 11 s (24 atoms, 81 k-points, 5 steps) to 39 s (36 atoms, 45 k-points, 5 steps) on 16 vCPUs (AMD EPYC), summing to 73 s.", "r²SCAN single point, 4 runs: from 15 s (12 atoms, 1,521 k-points) to 45 s (12 atoms, 1,768 k-points) on 4 vCPUs, summing to 2.1 min.", "r²SCAN single point, 2 runs (36 atoms, cell with vacuum): 34 s (104 k-points) and 70 s (91 k-points) on 16 vCPUs (Intel Xeon).", "r²SCAN relaxation in a fixed cell, 3 runs (72 atoms, cell with vacuum): from 59 s to 3.2 min (both of those: 25 k-points, 5 steps) on 16 vCPUs (Intel Xeon), summing to 6.3 min.", "r²SCAN single point, 6 runs: from 36 s (24 atoms, 884 k-points) to 3.7 min (72 atoms, 49 k-points, cell with vacuum) on 16 vCPUs (Intel Xeon), summing to 9.3 min.", "Together these used 6.9 vCPU-hours.", "These runs were for 6 cuts of its faces together."]}}